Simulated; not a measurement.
{"formula": "SnO2", "space_group": "P4_2/mnm", "property": "the elastic constants, and the bulk, shear and Young's moduli", "method": {"name": "small strains, starting from the crystal as relaxed in r²SCAN+D3", "program": "our DFT code", "run_in": "r²SCAN+D3", "as_run": ["Our DFT code strained the relaxed crystal, in r²SCAN+D3."], "in_general": "The cell is strained slightly along each independent direction, its atoms are relaxed, and the elastic constants are read from the stresses, in the ground state's own method and magnetic order. The moduli are Hill's means for a dense polycrystal at 0 K. They say how a perfect crystal gives at first, and nothing of when it yields or breaks. Our DFT code, VASP or ABINIT gives the forces and stresses, and our own scripts fit the constants to them. Outside our DFT code they also relax the atoms, and they correct VASP's stress for its cutoff."}, "notes": ["Our DFT code strained the relaxed crystal, in r²SCAN+D3."], "values": {"bulk_modulus_in_GPa": 212, "shear_modulus_in_GPa": 99, "Young's_modulus_in_GPa": 257}, "structure": {"cell": {"a": 4.747, "c": 3.196}, "sites": [["Sn", "2a", 0, 0, 0], ["O", "4f", 0.3058, 0.3058, 0]], "relaxed_in": "r²SCAN+D3", "starting_structure": "a measured one from the Crystallography Open Database"}, "notes_on_the_results": {"notes": ["Elastic constants in GPa (atoms relaxed under strains of about 1%, x along a and y in the plane of a and b): C₁₁ = 258, C₁₂ = 180, C₁₃ = 155, C₃₃ = 444, C₄₄ = 101, C₆₆ = 209.", "A polycrystal, by Hill's mean: bulk modulus 212 GPa, shear modulus 99.1 GPa, Young's modulus 257 GPa, Poisson's ratio 0.30."]}, "run_times": {"this_calculation": ["Our DFT code, r²SCAN+D3 relaxation in a fixed cell for the elastic constants, 4 runs (6 atoms, 250 k-points): from 9 s (3 steps) to 49 s (4 steps) on 4 vCPUs (Intel Xeon), summing to 87 s."]}}